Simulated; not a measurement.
{"formula": "RhGa2", "space_group": "Cmcm", "property": "plasma frequency and Fermi velocity", "method": {"name": "r²SCAN", "program": "The DFT code and BoltzTraP2 26.3.1", "known_error": "In our tests on 28 metals, its plasma frequencies missed the measured ones by 13% in the median and were mostly too high, most of all in the magnets Fe and FeSn, at 1.7 and 2.6 times the measured."}, "notes": ["BoltzTraP2 interpolated the bands from 964 irreducible k-points. The sums over the Fermi surface are at 300 K, without spin–orbit coupling. The plasma frequency is Drude's, unscreened. All electrons are taken to have one mean free path λ, which isn't calculated. Correlations that make electrons heavier are left out."], "caution": "The crystal's structure or ground state is in some doubt; see the notes after the results.", "values": {"plasma_frequency_eV": 4.14, "rms_fermi_velocity_1e5_m_per_s": 5.81, "resistivity_times_mean_free_path_1e-16_ohm_m2": 18.7, "lowest_plasma_frequency_eV": 2.73, "highest_plasma_frequency_eV": 5.87, "resistivity_times_mean_free_path_along_best_axis_1e-16_ohm_m2": 10.2, "resistivity_times_mean_free_path_along_worst_axis_1e-16_ohm_m2": 35.3}, "structure": {"cell": {"a": 3.76, "b": 13.197, "c": 10.981}, "sites": [["Rh", "4c", 0, 0.145, 0.25], ["Rh", "8f", 0, 0.3599, 0.1224], ["Ga", "4c", 0, 0.7671, 0.25], ["Ga", "4c", 0, 0.9586, 0.25], ["Ga", "8f", 0, 0.1804, 0.0227], ["Ga", "8f", 0, 0.4437, 0.6044]], "relaxed_in": "r²SCAN", "starting_structure": "a guess, made by putting other elements into another crystal's structure, and relaxing or resizing it with learned potentials"}, "ground_state": {"method": "r²SCAN", "program": "dft", "energy_above_hull_meV_per_atom": 13, "magnetic_order": "none"}, "notes_on_the_results": {"notes": ["The plasma frequency is 5.87 eV along a, 3.11 along c and 2.73 along b, with a root mean square of 4.14. On their own k-mesh, these sums have 0.29 states per eV and atom at the Fermi level.", "The resistivity times λ is 10.2 × 10⁻¹⁶ Ω m² along a, 29.9 along c and 35.3 along b, with a harmonic mean of 18.7.", "The remaining notes are on the crystal's structure and ground state.", "The crystal lies 13 meV per atom above another structure of this formula, one from OQMD in space group Pnma."]}, "run_times": {"this_property": ["r²SCAN single point with band energies, 7 runs (18 atoms, 180 k-points): from 14 s (bands at 66 k-points) to 2.0 min (bands at 964 k-points) on 16 vCPUs, summing to 7.3 min.", "BoltzTraP2, band interpolation and Boltzmann transport, 4 runs (18 atoms): from 5 s (8 bands, 66 irreducible k-points) to 8 s (10 bands, 964 irreducible k-points) on 4 vCPUs (AMD EPYC), summing to 23 s.", "Together these used 2.0 vCPU-hours."]}}